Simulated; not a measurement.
{"formula": "Li2FeF6", "space_group": "P4_2/mnm", "property": "magnetic ordering temperature, exchange couplings and magnons", "method": {"name": "r²SCAN+U (U = 2.5 eV on Fe) fit to collinear orders' energies, with a classical Monte Carlo", "program": "The DFT code and UppASD 6.0.2", "known_error": "On oxides and fluorides with a U it was mostly too low, and came within a quarter of the measured ordering temperature for 7 of 9 in our first test but only 1 of 11 in a second, where it gave 0.1 to 2 times the measured one, and it was far too high for a ferromagnetic iodide."}, "notes": ["These values belong to the calculated collinear order, which may well not be the real one, and another order would have others.", "The couplings are from the energies of collinear orders, with the relaxed crystal held. 13 runs were made, in cells of up to 36 atoms. The k-meshes have 50 to 100 points.", "The model leaves out anisotropy, which can hold a collinear order against a small gain.", "The Curie–Weiss temperature is much rougher than an ordering temperature, and can have the wrong sign where couplings compete.", "A coupling's neighbours are the number of such pairs that an atom of its first site has, on average.", "With the same couplings, quantum spins S would have mean-field and Curie–Weiss temperatures (S + 1)/S times as large as these classical ones.", "With a U the couplings and magnons may still be too strong. Classical spins order too low, which can hide that in the temperature.", "The remaining notes are on the crystal's structure and ground state.", "In our tests on five chlorides and bromides, the gap in r²SCAN with a U was up to 1.5 eV too narrow. We have tested no fluoride, whose gap may be several eV too narrow.", "r²SCAN+U can choose the wrong magnetic order, or give one to a crystal that really has none."], "caution": "Some of these results are doubtful; see the notes after them.", "structure": {"cell": {"a": 4.67, "c": 8.618}, "sites": [["Li", "4e", 0, 0, 0.3467], ["Fe", "2a", 0, 0, 0], ["F", "4f", 0.2933, 0.2933, 0], ["F", "8j", 0.3146, 0.3146, 0.347]], "relaxed_in": "r²SCAN+U (U = 2.5 eV on Fe)", "starting_structure": "a calculated one from the Materials Project"}, "values": {"neel_temperature_K": null, "mean_field_temperature_K": null, "curie_weiss_temperature_K": -4.2, "model_keeps_the_order": false, "magnon_bandwidth_meV": null, "mean_spins_with_what_they_induce_μB": {"Fe": 4.0}, "chief_couplings": [{"pair": "Fe–Fe", "distance_Å": 4.67, "neighbours": 4, "spins": "half opposed", "J_meV": -0.25}, {"pair": "Fe–Fe", "distance_Å": 5.43, "neighbours": 8, "spins": "half opposed", "J_meV": 0.22}, {"pair": "Fe–Fe", "distance_Å": 6.6, "neighbours": 2, "spins": "opposed", "J_meV": -0.9}, {"pair": "Fe–Fe", "distance_Å": 8.62, "neighbours": 2, "spins": "parallel", "J_meV": -0.01}]}, "ground_state": {"method": "r²SCAN+U", "program": "dft", "energy_above_hull_meV_per_atom": 0, "magnetic_order": "antiferromagnetic"}, "notes_on_the_results": {"notes": ["They are fitted to E = −Σ J e·e over pairs of unit vectors, so a positive J favours parallel spins. There are 4 couplings, out to 8.6 Å, which take in those of longer bonds. The fit has no separate term for 2 bonds within that reach, the shortest at 6.60 Å, so their couplings are either missing or taken in by others. The fit misses the energies by 0.00 meV per spin, where those energies span 3.2 meV per spin.", "All of one atom's couplings add up to: Fe +1.79 meV. In such a sum each counts as positive where it favours this order. In the model, parallel spins lie 1.4 meV per spin above this order, with the structure held.", "Cooled in UppASD, the model ends in a spiral or canted state, 0.10 meV per spin below this order. That gain is 10.3% of the cooled state's energy. In that state the Fe–Fe pairs at 5.43 Å that are opposed in this order have a mean cosine of +0.19, and the Fe–Fe pairs at 5.43 Å that are parallel in this order have a mean cosine of +0.20.", "In a classical Monte Carlo (UppASD) the cooled state orders at 2.0 K, against 7.7 K in mean field. Since that state isn't the collinear order that was calculated, neither of its temperatures is given as a value."]}, "run_times": {"this_property": ["r²SCAN+U single point, 11 runs (36 atoms, spin-polarised): from 8 s (75 k-points) to 33 s (50 k-points) on 16 vCPUs, summing to 3.4 min.", "r²SCAN+U single point, 2 runs (18 atoms, 100 k-points, spin-polarised): 19 to 25 s each on 4 vCPUs (Intel Xeon).", "UppASD, classical Heisenberg Monte Carlo temperature scan with the model's ground state (4 spins and 32 couplings per cell, supercells of some thousands of spins): 59 s on 16 vCPUs (AMD EPYC).", "Together these used 74 vCPU-minutes."]}}